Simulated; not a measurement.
{"formula": "Ag3VSe2S2", "space_group": "Cmm2", "property": "surface energy and band edges", "of": {"face": "(2 0 1)", "terminations": ["Se, with Se at 0.12 Å and 3 Ag at 0.83 Å beneath it as cut", "2 S, with V at 0.73 Å beneath it as cut"]}, "method": {"name": "r²SCAN+rVV10 on a slab, with HSE06 for the band edges that are marked so", "program": "dft", "known_error": "In our tests on ten faces, ionisation energies were on average 0.4 eV off in HSE06 and 0.8 in r²SCAN, and up to 1.1 and 1.7 too low (MgO), and seven faces' affinities 0.3 and 0.4 eV off on average, and up to 0.9 and 1.2; the surface energy is untested."}, "notes": ["The band edges given are the crystal's own.", "The surface stress is rough: in our test on one face of a metal, it went from 0.8 to 1.9 N/m with the mesh and the thickness.", "The cut breaks 6.3 Ag–S (2.46 to 2.48 Å), 1.6 Ag–Se (2.56 Å) and 1.6 V–Se (2.40 Å) bonds per nm², besides 4.7 Ag–V (2.99 to 3.00 Å) contacts, for the two new faces together.", "The slab's two sides differ, so its energy and stress are their means, and any pair of numbers is in the order of the terminations.", "The slab is bare and stoichiometric. A learned potential (PET-OMat) chose its cut and starting positions, from which r²SCAN+rVV10 relaxed it, with its middle held. A reconstruction may have been missed.", "The remaining notes are on the crystal's structure and ground state.", "r²SCAN+rVV10 puts Cu's and Ag's filled d levels too high, so such a compound's gap is typically 0.6 to 1.1 eV too narrow, and can close."], "caution": "Some of these results are doubtful; see the notes after them.", "values": {"mean_surface_energy_J_per_m2": 0.58, "ionisation_energy_eV": [5.74, 5.9], "electron_affinity_eV": [4.94, 5.11], "ionisation_energy_hse06_eV": [6.29, 6.04], "electron_affinity_hse06_eV": [4.7, 4.45], "work_function_eV": [5.52, 5.69], "mean_tensile_surface_stress_averaged_over_directions_N_per_m": 0.5, "outer_atoms_move_out_from_slab_middle_A": [{"Se": 0.05}, {"S": -0.21}]}, "structure": {"cell": {"a": 8.184, "b": 8.775, "c": 5.996}, "sites": [["Ag", "2a", 0, 0, 0], ["Ag", "4c", 0.25, 0.25, 0.5033], ["V", "2a", 0, 0, 0.4994], ["Se", "4d", 0.2411, 0, 0.7286], ["S", "4e", 0, 0.2061, 0.2837]], "relaxed_in": "r²SCAN+rVV10", "starting_structure": "a calculated one from the Open Quantum Materials Database", "slab": {"atoms": 48, "thickness_A": 20.3, "surface_cell": {"a": 8.48, "b": 8.48, "gamma": 62.3}}}, "ground_state": {"method": "r²SCAN+rVV10", "program": "dft", "energy_above_hull_meV_per_atom": 102, "magnetic_order": "none"}, "notes_on_the_results": {"notes": ["Relaxing forms new Ag–Se bonds of 2.52 Å in place of severed ones.", "It moves Se atoms by up to 2.2 Å, so the values are of a face that has rearranged, and may no longer end as it was cut.", "The slab has next to no gap, because its faces have states of their own or charge passes between them. Moments or a larger reconstruction could open a gap and lower the energy.", "HSE06 was run on a mesh that is coarse for a slab with no gap, so its band edges are less sure.", "Another cut of this face gives 0.51 J/m², as the mean of its two sides."]}, "run_times": {"this_property": ["The learned potential PET-OMat, first guess at the structure, which DFT may not use (8 atoms): 12 s on 4 vCPUs (AMD EPYC).", "The learned potential PET-OMat, screening and relaxations of candidate slabs, 4 runs (at most 128 atoms): from 45 s (1 face) to 5.4 min (12 faces) on 16 vCPUs (AMD EPYC), summing to 9.5 min.", "r²SCAN+rVV10 single point, 25 runs: from 13 s (16 atoms, 96 k-points) to 2.5 min (48 atoms, 49 k-points, cell with vacuum) on 16 vCPUs (AMD EPYC), summing to 26 min.", "r²SCAN+rVV10 single point, 5 runs: from 17 s (8 atoms, 150 k-points) to 31 s (24 atoms, 6 k-points, cell with vacuum) on 4 vCPUs (AMD EPYC), summing to 1.8 min.", "r²SCAN+rVV10 relaxation in a fixed cell, 10 runs (cell with vacuum): from 35 s (32 atoms, 9 k-points, 5 steps) to 3.6 min (48 atoms, 25 k-points, 9 steps) on 16 vCPUs (AMD EPYC), summing to 14 min.", "r²SCAN+rVV10 single point with band energies, 4 runs (cell with vacuum): from 1.7 min (40 atoms, 20 k-points, bands at 29 k-points) to 2.6 min (48 atoms, 49 k-points, bands at 13 k-points) on 16 vCPUs (AMD EPYC), summing to 8.7 min.", "r²SCAN+rVV10 single point with band energies, 2 runs (8 atoms, bands at 1 k-point): 14 s (105 k-points) and 15 s (108 k-points) on 4 vCPUs (AMD EPYC).", "HSE06 single point with band energies (8 atoms, 105 k-points, bands at 7 k-points): 54 s on 16 vCPUs (AMD EPYC).", "HSE06 single point, 4 runs (cell with vacuum): from 72 s (24 atoms, 6 k-points) to 3.1 min (32 atoms, 9 k-points) on 16 vCPUs (AMD EPYC), summing to 9.1 min.", "Together these used 18 vCPU-hours.", "These runs were for 7 cuts of its faces together."]}}